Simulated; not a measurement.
{"material": "amorphous SiO₂/largely crystalline HfO₂ with an oxide layer of 50% Mg and 50% Th", "family": "dipole layers between amorphous silica and largely crystalline hafnia", "design": {"dopant": "Th", "codopant": "Mg", "share": 50}, "added_cations_1e14_per_cm2": {"Mg": 3.63, "Th": 3.63}, "method": "Learned potentials made this structure. NEP89 quenched the two films, and PET-MAD relaxed them, and then, with every mass set to 25 u, melted the middle of the stack at 5000 K, held it at 3200 K for 4.5 ps, cooled it to 1400 K in 9 ps and then to 100 K, and relaxed it. r²SCAN at 500 eV (PAW, Γ point, dipole correction) then relaxed it for up to 12 steps, towards 0.12 eV/Å. Atoms tagged 0 stayed where the potentials put them, and those tagged 2 moved as one body. The undoped stacks' and crystalline oxides' values were calculated beforehand in the DFT code, with the same PAW files. A threshold shift is the vacuum step of a blank, which is the same stack with a layer of HfO₂, less this stack's.", "check_against_measurements": "This method missed its check: for six elements, differences between mean shifts were 0.32 V off, where 0.25 was allowed and predicting no change gives 0.44. That supports a large change's direction, and not its size. The other quantities are unchecked. No measured shift was compared for Th.", "limits": "There is no silicon channel, gate metal or fixed charge, and the layer was put at the interface by hand. The potentials have no explicit long-range electrostatics. PET-MAD's energies favour large dipoles more than r²SCAN's do, so it probably exaggerates differences between layers. The slab's free faces can set its gap. The melt's height is fixed by an assumed volume for each oxide, which the added thickness mostly repeats.", "note": "This is one small glass. Its step scatters from glass to glass by 0.6 to 1.2 V, depending on the layer, so only the mean of many is a prediction. A state's shares are as the DFT code divides it among the atoms, and another division would give other shares.", "zero_of_the_shifts": "The blank only adds HfO₂ to HfO₂, which should shift nothing, yet its vacuum step lies 0.26 ± 0.05 V from that of the stack with no layer, for an unknown cause. So the zero of these shifts is unsure by about that much, and those from the blank were mostly more negative than the measured ones.", "threshold_shift_of_all_cells_V": {"mean": -0.279, "standard_error": 0.066, "cells": 128, "mean_from_the_stack_with_no_layer": -0.014}, "r2SCAN": {"vacuum_step_hafnia_less_silica_eV": -1.062, "slab_gap_eV": 4.306, "highest_filled_state_shares": {"O": 0.94, "Si": 0.04, "Hf": 0.0, "Mg": 0.02, "Th": 0.0}, "lowest_empty_state_shares": {"O": 0.4, "Si": 0.02, "Hf": 0.22, "Mg": 0.03, "Th": 0.33}, "threshold_shift_V": 0.094, "largest_force_left_eV_per_angstrom": 0.088, "dopants": {"Mg": {"effective_coordination_number": 4.35, "oxygen_bond_angstrom": 2.046, "share_of_its_oxygens_on_Si": 0.38, "share_of_its_oxygens_on_Hf": 0.81}, "Th": {"effective_coordination_number": 5.73, "oxygen_bond_angstrom": 2.343, "share_of_its_oxygens_on_Si": 0.48, "share_of_its_oxygens_on_Hf": 0.62}}, "Si_O_Si_bridges": 41, "oxygens_on_one_Si": 14, "O_O_bonds": 0}, "structure_from_the_learned_potentials": {"cell_angstrom": [10.5, 10.5, 29.0], "elements": "O O O Si O O Si O O Si Si Si O O Si Si O Si O Si O Si Si Si O O Si O Si O O O Si Si O O Si O O Si O O Si O O O O O O O O O O Si O Si Si O O Si O O O O O O O O Si O O O O Hf Hf O O O O O O O O Hf Hf O O Hf O O O Hf O O O O Hf Hf O O O O Hf O Hf O O O Hf O Hf Hf O O O O O Hf Hf Hf O O O Hf Hf O O Hf O Hf O O O Hf O Hf O O O O Hf O Hf O O Mg Th Th O O O O Mg O O Th O Th O O O Mg O Mg", "tags": "01101111001111000100001000001101110101111011110100001100111001111000101021211221222121121211111111222211122221221211122112212211122222112112221111111111111111111111", "positions_angstrom": [[9.99, 1.163, 5.377], [5.016, 3.274, 11.377], [4.061, 8.224, 13.158], [6.334, 0.602, 7.167], [10.037, 8.298, 9.366], [7.061, 4.892, 15.262], [10.15, 4.168, 10.538], [0.569, 9.294, 11.412], [8.33, 4.993, 7.87], [7.31, 4.896, 9.134], [0.035, 1.595, 9.207], [4.441, 8.545, 9.924], [8.252, 9.636, 10.887], [0.416, 2.796, 10.187], [10.016, 8.405, 7.758], [2.273, 7.023, 6.987], [2.165, 5.665, 6.089], [7.994, 4.139, 14.152], [5.89, 4.426, 8.453], [10.462, 2.546, 6.166], [2.137, 4.033, 8.158], [7.879, 7.685, 5.944], [4.739, 1.319, 14.771], [8.198, 4.75, 6.253], [9.816, 9.944, 7.257], [5.176, 10.099, 6.615], [4.969, 8.501, 6.837], [7.59, 0.715, 6.149], [6.146, 2.417, 12.131], [0.002, 4.203, 12.131], [8.616, 7.689, 7.381], [5.58, 2.157, 15.809], [1.087, 3.398, 13.023], [9.64, 8.678, 10.877], [2.608, 6.528, 8.512], [8.545, 4.169, 10.23], [9.007, 10.452, 5.932], [2.581, 3.326, 12.394], [3.115, 4.808, 10.391], [7.686, 0.41, 9.976], [2.579, 0.09, 11.993], [3.49, 7.952, 6.393], [3.733, 4.219, 11.726], [9.221, 7.544, 11.95], [9.031, 1.174, 9.593], [6.26, 7.237, 12.616], [8.546, 9.016, 5.18], [8.816, 2.948, 14.877], [6.987, 0.029, 8.532], [0.841, 7.789, 7.036], [8.214, 6.169, 5.41], [1.482, 3.083, 5.806], [4.283, 7.165, 10.761], [4.663, 6.958, 12.314], [6.249, 7.796, 6.099], [5.566, 3.624, 7.054], [2.071, 5.2, 9.262], [6.974, 6.108, 10.071], [1.144, 0.469, 9.51], [2.477, 4.132, 6.574], [10.492, 2.224, 7.749], [6.874, 1.331, 11.114], [5.416, 9.482, 10.857], [2.937, 9.197, 9.803], [7.127, 3.424, 12.908], [5.664, 2.043, 7.367], [4.088, 3.887, 6.426], [4.992, 8.235, 8.426], [1.87, 10.069, 10.656], [6.736, 4.058, 6.006], [0.535, 5.352, 9.823], [9.41, 3.754, 5.823], [3.53, 0.425, 21.806], [8.556, 0.395, 19.572], [2.118, 5.682, 22.291], [6.154, 3.81, 19.107], [4.494, 8.425, 18.623], [8.738, 2.183, 23.77], [8.74, 9.179, 23.772], [8.265, 4.283, 17.514], [1.002, 0.432, 22.006], [6.254, 3.933, 22.006], [0.68, 9.183, 23.818], [8.336, 3.994, 19.543], [10.034, 0.431, 23.398], [10.095, 6.265, 15.765], [9.934, 2.752, 18.929], [2.118, 9.182, 22.291], [4.839, 10.192, 14.958], [8.739, 5.683, 23.773], [2.362, 5.448, 20.224], [1.12, 3.976, 19.113], [8.304, 0.61, 17.56], [6.224, 9.186, 17.083], [1.27, 7.255, 13.858], [3.144, 1.558, 14.916], [3.071, 7.312, 19.587], [1.535, 2.544, 15.63], [8.782, 7.426, 21.813], [3.488, 9.18, 23.764], [8.782, 0.427, 21.815], [0.68, 2.183, 23.819], [4.15, 9.48, 16.929], [7.692, 2.108, 20.202], [9.759, 7.333, 14.032], [6.254, 0.434, 22.005], [3.529, 3.929, 21.808], [1.001, 3.932, 22.003], [4.782, 7.432, 23.393], [1.221, 3.905, 17.106], [7.37, 9.183, 22.298], [2.116, 2.183, 22.29], [7.454, 9.208, 20.032], [5.928, 2.182, 23.819], [3.803, 5.021, 15.772], [7.539, 5.936, 20.1], [6.286, 6.355, 17.347], [4.781, 0.431, 23.391], [10.034, 3.931, 23.397], [8.234, 6.153, 16.622], [4.889, 6.262, 19.732], [1.003, 7.431, 22.005], [6.255, 7.433, 22.008], [4.48, 4.35, 19.992], [4.782, 3.932, 23.392], [5.928, 5.682, 23.82], [2.923, 0.28, 17.792], [7.907, 9.58, 16.272], [7.715, 10.48, 14.512], [7.368, 2.183, 22.298], [3.487, 2.18, 23.761], [3.489, 5.683, 23.762], [0.682, 5.681, 23.817], [10.034, 7.431, 23.397], [0.114, 1.362, 16.118], [6.425, 7.54, 18.938], [3.531, 7.428, 21.806], [3.539, 3.867, 18.409], [10.43, 10.377, 19.284], [8.779, 3.93, 21.815], [7.369, 5.683, 22.3], [5.928, 9.184, 23.819], [1.788, 0.374, 19.425], [2.026, 6.868, 18.006], [8.102, 7.798, 15.243], [9.277, 6.988, 19.883], [1.968, 6.12, 15.926], [2.019, 9.408, 13.851], [10.269, 9.379, 14.299], [1.283, 4.186, 14.446], [5.375, 1.415, 13.212], [2.235, 9.087, 20.184], [9.565, 1.045, 14.403], [8.445, 7.597, 18.076], [0.681, 1.924, 13.581], [5.462, 4.155, 16.87], [4.217, 5.442, 12.694], [6.163, 9.502, 12.94], [2.87, 8.485, 15.841], [8.665, 5.475, 13.447], [10.115, 5.254, 19.544], [7.739, 6.148, 11.807], [1.952, 2.267, 20.114], [9.197, 2.493, 16.978]]}, "structure_after_r2SCAN": {"cell_angstrom": [10.5, 10.5, 29.0], "elements": "O O O Si O O Si O O Si Si Si O O Si Si O Si O Si O Si Si Si O O Si O Si O O O Si Si O O Si O O Si O O Si O O O O O O O O O O Si O Si Si O O Si O O O O O O O O Si O O O O Hf Hf O O O O O O O O Hf Hf O O Hf O O O Hf O O O O Hf Hf O O O O Hf O Hf O O O Hf O Hf Hf O O O O O Hf Hf Hf O O O Hf Hf O O Hf O Hf O O O Hf O Hf O O O O Hf O Hf O O Mg Th Th O O O O Mg O O Th O Th O O O Mg O Mg", "tags": "01101111001111000100001000001101110101111011110100001100111001111000101021211221222121121211111111222211122221221211122112212211122222112112221111111111111111111111", "positions_angstrom": [[9.99, 1.163, 5.377], [4.785, 3.172, 11.254], [3.858, 8.095, 13.105], [6.334, 0.602, 7.167], [10.038, 8.294, 9.359], [6.749, 4.846, 15.092], [10.067, 4.194, 10.452], [0.537, 9.268, 11.4], [8.33, 4.993, 7.87], [7.31, 4.896, 9.134], [0.004, 1.608, 9.215], [4.389, 8.496, 9.911], [8.25, 9.659, 10.863], [0.374, 2.821, 10.184], [10.016, 8.405, 7.758], [2.273, 7.023, 6.987], [2.165, 5.665, 6.089], [7.743, 4.095, 14.028], [5.89, 4.426, 8.453], [10.462, 2.546, 6.166], [2.137, 4.033, 8.158], [7.879, 7.685, 5.944], [4.435, 1.278, 14.636], [8.198, 4.75, 6.253], [9.816, 9.944, 7.257], [5.176, 10.099, 6.615], [4.969, 8.501, 6.837], [7.59, 0.715, 6.149], [5.943, 2.364, 12.025], [-0.082, 4.324, 12.031], [8.616, 7.689, 7.381], [5.244, 2.069, 15.736], [0.878, 3.4, 12.951], [9.595, 8.674, 10.856], [2.608, 6.528, 8.512], [8.462, 4.103, 10.17], [9.007, 10.452, 5.932], [2.413, 3.267, 12.423], [2.867, 4.827, 10.459], [7.657, 0.422, 9.973], [2.556, 0.059, 11.958], [3.49, 7.952, 6.393], [3.549, 4.139, 11.708], [9.126, 7.521, 11.884], [8.993, 1.211, 9.59], [6.106, 7.163, 12.594], [8.546, 9.016, 5.18], [8.53, 2.899, 14.771], [6.987, 0.029, 8.532], [0.841, 7.789, 7.036], [8.214, 6.169, 5.41], [1.482, 3.083, 5.806], [4.214, 7.089, 10.699], [4.524, 6.863, 12.267], [6.249, 7.796, 6.099], [5.566, 3.624, 7.054], [1.97, 5.22, 9.226], [6.986, 6.15, 10.016], [1.108, 0.475, 9.514], [2.477, 4.132, 6.574], [10.492, 2.224, 7.749], [6.767, 1.315, 11.055], [5.334, 9.427, 10.862], [2.879, 9.146, 9.76], [6.908, 3.415, 12.758], [5.664, 2.043, 7.367], [4.088, 3.887, 6.426], [4.992, 8.235, 8.426], [1.842, 10.042, 10.625], [6.736, 4.058, 6.006], [0.392, 5.363, 9.648], [9.41, 3.754, 5.823], [3.166, 0.402, 21.642], [8.212, 0.396, 19.442], [1.754, 5.659, 22.127], [5.833, 3.833, 18.954], [4.163, 8.433, 18.507], [8.374, 2.16, 23.606], [8.376, 9.156, 23.607], [7.946, 4.274, 17.349], [0.638, 0.409, 21.841], [5.89, 3.91, 21.842], [0.317, 9.16, 23.653], [7.971, 3.986, 19.375], [9.67, 0.408, 23.234], [9.829, 6.306, 15.725], [9.568, 2.731, 18.817], [1.755, 9.158, 22.127], [4.514, 10.144, 14.805], [8.375, 5.66, 23.609], [2.019, 5.418, 20.072], [0.746, 3.97, 18.996], [7.968, 0.606, 17.445], [5.904, 9.166, 16.933], [1.058, 7.209, 13.812], [2.834, 1.488, 14.775], [2.729, 7.301, 19.447], [1.255, 2.504, 15.551], [8.418, 7.403, 21.649], [3.124, 9.156, 23.6], [8.418, 0.404, 21.65], [0.316, 2.16, 23.654], [3.85, 9.5, 16.831], [7.313, 2.093, 20.05], [9.555, 7.344, 13.963], [5.89, 0.411, 21.841], [3.165, 3.906, 21.643], [0.637, 3.909, 21.839], [4.418, 7.409, 23.228], [0.868, 3.864, 17.008], [7.006, 9.16, 22.134], [1.753, 2.16, 22.126], [7.125, 9.176, 19.87], [5.564, 2.159, 23.655], [3.458, 4.844, 15.632], [7.194, 5.964, 19.905], [5.967, 6.328, 17.182], [4.417, 0.408, 23.227], [9.67, 3.908, 23.233], [7.902, 6.127, 16.414], [4.533, 6.237, 19.56], [0.64, 7.408, 21.84], [5.891, 7.41, 21.843], [4.135, 4.322, 19.836], [4.418, 3.908, 23.228], [5.565, 5.658, 23.656], [2.579, 0.289, 17.658], [7.668, 9.464, 16.295], [7.499, 10.403, 14.513], [7.005, 2.16, 22.133], [3.123, 2.157, 23.597], [3.125, 5.66, 23.598], [0.318, 5.658, 23.653], [9.67, 7.408, 23.232], [-0.163, 1.323, 16.025], [6.068, 7.51, 18.771], [3.167, 7.404, 21.642], [3.245, 3.81, 18.252], [10.079, 10.355, 19.131], [8.415, 3.907, 21.65], [7.005, 5.66, 22.135], [5.564, 9.161, 23.654], [1.432, 0.355, 19.283], [1.674, 6.844, 17.9], [7.785, 7.763, 15.043], [8.918, 7.013, 19.691], [1.678, 6.065, 15.827], [1.852, 9.352, 13.762], [10.073, 9.346, 14.169], [0.997, 4.162, 14.391], [5.178, 1.392, 13.133], [1.875, 9.068, 20.029], [9.311, 0.977, 14.313], [8.105, 7.679, 17.818], [0.389, 1.936, 13.458], [5.156, 4.115, 16.72], [4.117, 5.342, 12.649], [5.981, 9.418, 12.998], [2.63, 8.431, 15.772], [8.485, 5.422, 13.395], [9.75, 5.259, 19.4], [7.612, 6.172, 11.78], [1.589, 2.25, 19.964], [8.887, 2.469, 16.835]]}, "run_times": ["melt and quench of 2 cells with the learned potential PET-MAD, 64 runs (164 atoms): 2,047 to 6,307 s each on 4 vCPUs (AMD EPYC, Intel Xeon).", "r²SCAN relaxation, 128 runs (164 atoms): 174 to 1,179 s each on 16 vCPUs (AMD EPYC, Intel Xeon).", "HSE06 single point, 4 runs (164 atoms): 700 to 747 s each on 16 vCPUs (AMD EPYC)."]}